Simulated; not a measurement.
{"formula": "Mg2IrCu", "space_group": "P4/mmm", "property": "plasma frequency and Fermi velocity", "method": {"name": "r²SCAN", "program": "The DFT code and BoltzTraP2 26.3.1", "known_error": "In our tests on 28 metals, its plasma frequencies missed the measured ones by 13% in the median and were mostly too high, most of all in the magnets Fe and FeSn, at 1.7 and 2.6 times the measured."}, "notes": ["BoltzTraP2 interpolated the bands from 312 irreducible k-points. The sums over the Fermi surface are at 300 K, without spin–orbit coupling. The plasma frequency is Drude's, unscreened. All electrons are taken to have one mean free path λ, which isn't calculated. Correlations that make electrons heavier are left out."], "caution": "The crystal's structure or ground state is in some doubt; see the notes after the results.", "structure": {"cell": {"a": 3.175, "c": 5.915}, "sites": [["Mg", "2g", 0, 0, 0.2426], ["Ir", "1c", 0.5, 0.5, 0], ["Cu", "1d", 0.5, 0.5, 0.5]], "relaxed_in": "r²SCAN", "starting_structure": "a calculated one from the Open Quantum Materials Database"}, "values": {"plasma_frequency_eV": 5.45, "rms_fermi_velocity_1e5_m_per_s": 7.65, "resistivity_times_mean_free_path_1e-16_ohm_m2": 13.4, "lowest_plasma_frequency_eV": 5.37, "highest_plasma_frequency_eV": 5.61, "resistivity_times_mean_free_path_along_best_axis_1e-16_ohm_m2": 12.6, "resistivity_times_mean_free_path_along_worst_axis_1e-16_ohm_m2": 13.9}, "ground_state": {"method": "r²SCAN", "program": "dft", "energy_above_hull_meV_per_atom": 55, "magnetic_order": "none"}, "notes_on_the_results": {"notes": ["The plasma frequency is 5.37 eV in the ab plane and 5.61 along c, with a root mean square of 5.45. On their own k-mesh, these sums have 0.29 states per eV and atom at the Fermi level.", "The resistivity times λ is 13.9 × 10⁻¹⁶ Ω m² in the ab plane and 12.6 along c, with a harmonic mean of 13.4.", "The remaining notes are on the crystal's structure and ground state.", "Another structure of this formula, one built by analogy in space group Fm-3m, lies 21 meV per atom below the crystal."]}, "run_times": {"this_property": ["r²SCAN single point with band energies, 3 runs (4 atoms, 720 k-points): from 12 s (bands at 126 k-points) to 16 s (bands at 320 k-points) on 4 vCPUs (Intel Xeon), summing to 42 s.", "BoltzTraP2, band interpolation and Boltzmann transport, 2 runs (4 atoms, 4 bands): 13 s (126 irreducible k-points) and 14 s (312 irreducible k-points) on 4 vCPUs (Intel Xeon).", "Together these used 4.6 vCPU-minutes."]}}